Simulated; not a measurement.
{"formula": "Na3In3VCl8", "space_group": "R-3m", "property": "relaxed structure and formation energy", "method": {"name": "r²SCAN+U+rVV10 (U = 1 eV on V)", "program": "dft", "known_error": "On oxides and halides with a U in our tests, it missed measured formation enthalpies by 0.03 eV per atom and volumes by 2% on average. Its competing phases and elements may have used any of our builds. Put on one zero, their energies agreed within 0.13 meV per atom in nine of ten, but about one magnetic run in fifty ended in another state."}, "notes": ["A learned potential took the relaxation's first steps, and DFT finished it. No distortion of lower symmetry was looked for, except any that an order of spins or orbitals brings, so the crystal may be unstable against one.", "The hull is built from a list of measured and predicted phases of these elements, in the same method. Most of those were relaxed by a learned potential and then loosely by DFT, which in a few left the potential's cell as it was.", "The energies of the metals with a U, and of O₂, F₂ and Cl₂, each have a shift that is fitted to measured formation enthalpies.", "A label such as Cl1 counts that element's sites, in the structure's order.", "The formation energy is relative to bcc Na, fcc In, V's fitted energy and Cl₂'s fitted energy.", "Our list of phases has no other structure of this formula, so none was compared.", "In our tests on five chlorides and bromides, the gap in r²SCAN with a U was up to 1.5 eV too narrow.", "r²SCAN+U+rVV10 can choose the wrong magnetic order, or give one to a crystal that really has none."], "caution": "Some of these results are doubtful; see the notes after them.", "values": {"formation_energy_eV_per_atom": -1.489, "energy_above_hull_meV_per_atom": 54, "band_gap_eV": 1.6, "gap_is_direct": false, "least_direct_gap_eV": 1.69, "density_g_per_cm3": 3.1, "volume_Å3_per_atom": 26.72, "magnetic_order": "ferromagnetic", "kind_of_order_is_decided_in_this_method": false, "net_moment_μB_per_formula_unit": 3.0, "dimensions_of_bonding": 3, "is_polar": false, "nearest_neighbours_Å": {"V–Cl": 2.53, "Na–Cl": 2.75, "In–Cl": 3.15}, "neighbours": {"Na": "6 Cl (2 at 2.75 and 4 at 2.79 Å) [NaCl₆ octahedron, angles 79 to 101°]", "In": "6 Cl at 3.15 Å", "V": "6 Cl at 2.53 Å [VCl₆ octahedron]", "Cl1": "3 Na at 2.75 Å and 3 In at 3.15 Å", "Cl2": "1 V at 2.53 Å, 2 Na at 2.79 Å and 2 In at 3.15 Å"}, "shortest_distances_of_other_pairs_Å": {"Na–Na": 3.95, "Na–V": 3.95, "In–In": 3.95}, "lowest_mixture_of_other_formulas": [{"formula": "NaCl", "space_group": "Fm-3m", "share_of_atoms": 0.4, "formation_energy_eV_per_atom": -2.091, "structure_is_from": "the Materials Project"}, {"formula": "In7Cl9", "space_group": "Pa-3", "share_of_atoms": 0.356, "formation_energy_eV_per_atom": -1.074, "structure_is_from": "the Materials Project"}, {"formula": "VCl2", "space_group": "P-3m1", "share_of_atoms": 0.2, "formation_energy_eV_per_atom": -1.623, "structure_is_from": "the Materials Project"}, {"formula": "In", "share_of_atoms": 0.044}], "energy_above_that_mixture_meV_per_atom": 54}, "structure": {"cell": {"a": 7.898, "c": 22.255}, "sites": [["Na", "9d", 0.5, 0, 0.5], ["In", "9e", 0.5, 0, 0], ["V", "3b", 0, 0, 0.5], ["Cl", "6c", 0, 0, 0.236], ["Cl", "18h", 0.1522, 0.8478, 0.5646]], "relaxed_in": "r²SCAN+U+rVV10 (U = 1 eV on V)", "before_relaxation": {"source": "a calculated one from the Alexandria database", "space_group": "R-3m", "cell": {"a": 8.136, "c": 22.292}, "sites": [["Na", "9d", 0.5, 0, 0.5], ["In", "9e", 0.5, 0, 0], ["V", "3b", 0, 0, 0.5], ["Cl", "6c", 0, 0, 0.2366], ["Cl", "18h", 0.148, 0.852, 0.564]]}}, "notes_on_the_results": {"notes": ["Another state ties with parallel spins, which are shown by convention.", "Through its 6 Cl, Na shares edges with 4 Na, 4 In and 2 V, and corners with 6 In. Through its 6 Cl, In shares edges with 4 Na, 4 In and 2 V, and corners with 6 Na. Through its 6 Cl, V shares edges with 6 Na and 6 In.", "The magnetic order is undecided, since the lowest states are too close to rank with confidence. The spins lie 7.9 Å or more apart and hardly couple, so they would be paramagnetic at all but the lowest temperatures.", "Occupations of the d shells' natural orbitals, out of 1 for each spin, with U = 1 eV on V: V, majority 0.99 × 3, 0.15 × 2 and minority 0.12 × 2, 0.03 × 3.", "The band gap is indirect, from a point near k = (0.3, 0.3, 0) to Γ. Both edges of the gap belong to the majority spin. The least direct gap within one spin lies at Γ. Here k is in the reciprocal axes of the conventional cell."]}, "run_times": {"relaxation_and_ground_state": ["The learned potential PET-OMat, first guess at the structure, which DFT may not use (15 atoms): 7 s on 4 vCPUs (Intel Xeon).", "r²SCAN+U+rVV10 single point, 5 runs (15 atoms): from 6 s (25 k-points, light settings) to 20 s (25 k-points, spin-polarised, light settings) on 4 vCPUs (Intel Xeon), summing to 63 s.", "r²SCAN+U+rVV10 single point, 3 runs (30 atoms, spin-polarised, light settings): from 9 s to 19 s (both of those: 16 k-points) on 16 vCPUs (Intel Xeon), summing to 38 s.", "r²SCAN+U+rVV10 relaxation, 4 runs (spin-polarised): from 11 s (15 atoms, 25 k-points, 5 steps) to 52 s (30 atoms, 64 k-points, 2 steps) on 16 vCPUs (Intel Xeon), summing to 93 s.", "r²SCAN+U+rVV10 single point with band energies, 2 runs (15 atoms, 128 k-points, spin-polarised): 17 s (bands at 15 k-points) and 18 s (bands at 38 k-points) on 16 vCPUs (Intel Xeon).", "Together these used 49 vCPU-minutes."]}}